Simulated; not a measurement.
{"material": "amorphous Nb₀.₈Ta₀.₂O₂.₁₄N₀.₂₄ on Si", "family": "amorphous insulators on silicon, germanium and other cubic channels", "design": {"channel": "Si", "host": "Nb", "guest": "Ta", "share": 0.2, "nitrogen": 0.1}, "what": "one cell of amorphous Nb₀.₈Ta₀.₂O₂.₁₄N₀.₂₄", "formula": "Nb24Ta6N8O63", "method": "Quenched from the melt with the learned potential PET-MAD, which also gave the vibrations, and relaxed with its cell in r²SCAN (our DFT code). The gap with vibrations is from one snapshot, so its difference from the gap at rest is noisy. A gap is at Γ. It passes over one filled level for every 20 anions, and up to as many empty ones that are spread over fewer than ten atoms. The optical permittivity is from r²SCAN in VASP.", "check_against_measurements": {"summary": "This method failed its check, against internal photoemission from one group on 12 channels and photoemission from seven groups on silicon. Between channels, a change in the insulator's conduction edge over the channel's valence edge was 0.68 eV off (root mean square), where 0.5 was allowed and predicting no change gives 0.70. A change of insulator was 0.69 eV off for electrons, against 0.64, and 0.87 for holes, against 0.92. Without silica, both were about twice as far off as predicting no change. Against internal photoemission, the conduction edges of insulators other than silica lay 0.5 eV too low on silicon, on average, and 0.5 eV too high on germanium. Barriers for holes were 0.7 eV too high on average, and Al₂O₃'s and HfO₂'s on silicon 0.9 to 2.3 eV too high. Nine of the alloy channels weren't compared, SiGe among them. The channel's gap, which the barrier for electrons subtracts, is unchecked, as are the density, the permittivity and the bonds.", "properties": {}}, "caveats": ["By our own rule, a cell is partly crystallised if its cations' strongest Bragg peak is over half a perfect crystal's. Glassy ones have 0.15 to 0.4 of it, and some lie between.", "The hybrid's gaps of these glasses can miss those of real films by about 2 eV either way. Silica's is 9.9 eV against a measured 8.9 (Afanas'ev and Stesmans, 2000)."], "quench_ps": 14.4, "partly_crystallised": false, "gap_ev": {"r2scan": 3.131, "hse06": 3.974, "dielectric_dependent_pbe0": 4.602, "dielectric_dependent_pbe0_with_vibrations": 4.216}, "cations": {"Nb": {"anions_around": 5.083, "median_bond_angstrom": 1.938}, "Ta": {"anions_around": 5.333, "median_bond_angstrom": 1.934}}, "largest_force_left_ev_angstrom": 0.055, "structure_from_learned_potential": {"lattice_angstrom": [[11.911, 0.0, 0.0], [0.0, 11.911, 0.0], [0.0, 0.0, 11.911]], "sites_fractional": [["O", 0.3557, 0.5405, 0.5705], ["Nb", 0.8183, 0.2404, 0.4902], ["Nb", 0.6167, 0.7081, 0.2125], ["O", 0.9567, 0.2918, 0.4394], ["Nb", 0.4161, 0.3013, 0.8367], ["O", 0.9706, 0.9192, 0.6824], ["O", 0.4995, 0.3165, 0.9766], ["Nb", 0.194, 0.259, 0.0742], ["O", 0.2328, 0.6475, 0.3406], ["O", 0.6156, 0.8602, 0.1671], ["Nb", 0.2727, 0.8647, 0.0915], ["O", 0.3312, 0.9271, 0.9562], ["O", 0.4657, 0.9043, 0.7778], ["O", 0.7007, 0.4934, 0.9227], ["O", 0.3454, 0.3693, 0.7009], ["Nb", 0.8293, 0.2434, 0.098], ["O", 0.1769, 0.5901, 0.8874], ["O", 0.6666, 0.2965, 0.7715], ["Nb", 0.5911, 0.108, 0.3807], ["O", 0.7944, 0.6298, 0.635], ["N", 0.1261, 0.2802, 0.2176], ["Nb", 0.5605, 0.8205, 0.4847], ["N", 0.4932, 0.2016, 0.3084], ["O", 0.7752, 0.8187, 0.7759], ["N", 0.8304, 0.0571, 0.1002], ["O", 0.2193, 0.0153, 0.7381], ["O", 0.4259, 0.7395, 0.4887], ["O", 0.2608, 0.4283, 0.0787], ["O", 0.9904, 0.729, 0.3], ["O", 0.583, 0.1206, 0.5488], ["Nb", 0.3822, 0.6156, 0.3902], ["O", 0.6546, 0.918, 0.9508], ["Ta", 0.6701, 0.9917, 0.0904], ["O", 0.1808, 0.3908, 0.4921], ["O", 0.7672, 0.6666, 0.2216], ["O", 0.6832, 0.2568, 0.4006], ["O", 0.7799, 0.3959, 0.5521], ["Ta", 0.1506, 0.6918, 0.769], ["O", 0.8507, 0.5892, 0.4206], ["Nb", 0.7354, 0.535, 0.5098], ["O", 0.5572, 0.0963, 0.076], ["O", 0.8841, 0.2064, 0.2558], ["O", 0.825, 0.085, 0.4326], ["O", 0.9104, 0.3762, 0.1493], ["Ta", 0.0153, 0.0051, 0.0749], ["Nb", 0.9977, 0.3346, 0.2796], ["N", 0.8613, 0.2683, 0.9374], ["O", 0.6193, 0.8417, 0.6261], ["Nb", 0.8682, 0.765, 0.6645], ["Nb", 0.2124, 0.4434, 0.6219], ["O", 0.9925, 0.7021, 0.7377], ["Nb", 0.0195, 0.2977, 0.8323], ["O", 0.119, 0.6061, 0.1179], ["O", 0.5332, 0.9566, 0.4103], ["Nb", 0.4994, 0.2487, 0.1225], ["O", 0.7887, 0.1861, 0.633], ["O", 0.9023, 0.4041, 0.7713], ["Ta", 0.2581, 0.5701, 0.0243], ["O", 0.4074, 0.4561, 0.3765], ["O", 0.588, 0.5728, 0.5845], ["N", 0.142, 0.843, 0.841], ["O", 0.4027, 0.5631, 0.9534], ["O", 0.3472, 0.2165, 0.1184], ["Ta", 0.8315, 0.7418, 0.3605], ["Nb", 0.7744, 0.3715, 0.8526], ["O", 0.4831, 0.1802, 0.764], ["O", 0.0319, 0.1485, 0.7911], ["Nb", 0.6319, 0.1546, 0.6907], ["O", 0.3331, 0.9281, 0.2056], ["Nb", 0.4808, 0.4693, 0.6322], ["Nb", 0.8573, 0.0383, 0.2827], ["O", 0.5229, 0.3532, 0.5391], ["Nb", 0.094, 0.6205, 0.2688], ["Nb", 0.2987, 0.8985, 0.8008], ["Nb", 0.6176, 0.8685, 0.7968], ["O", 0.6815, 0.0566, 0.2588], ["O", 0.6454, 0.4797, 0.3817], ["N", 0.6633, 0.7402, 0.3941], ["O", 0.8246, 0.8848, 0.2856], ["Nb", 0.0544, 0.9799, 0.7908], ["O", 0.8674, 0.8032, 0.5076], ["N", 0.1146, 0.1194, 0.046], ["Ta", 0.5366, 0.365, 0.362], ["O", 0.5896, 0.6353, 0.0671], ["N", 0.4753, 0.656, 0.2772], ["O", 0.5107, 0.4622, 0.7941], ["O", 0.3089, 0.7094, 0.0934], ["Nb", 0.5597, 0.5791, 0.9225], ["O", 0.0358, 0.4882, 0.3195], ["O", 0.0894, 0.3361, 0.9634], ["O", 0.5782, 0.7073, 0.841], ["O", 0.1125, 0.8786, 0.0925], ["O", 0.6844, 0.2699, 0.1107], ["O", 0.5245, 0.3856, 0.2014], ["O", 0.9667, 0.9691, 0.9234], ["O", 0.6668, 0.0258, 0.7611], ["O", 0.0056, 0.015, 0.2417], ["O", 0.1161, 0.3626, 0.726], ["O", 0.292, 0.2548, 0.9041], ["O", 0.2951, 0.7529, 0.7255], ["O", 0.1512, 0.5903, 0.6419]]}, "structure_after_r2scan": {"lattice_angstrom": [[11.831, -0.209, -0.129], [-0.209, 11.906, -0.027], [-0.129, -0.027, 11.943]], "sites_fractional": [["O", 0.3505, 0.5306, 0.561], ["Nb", 0.8084, 0.2558, 0.4985], ["Nb", 0.6206, 0.699, 0.2061], ["O", 0.9489, 0.2957, 0.4424], ["Nb", 0.4126, 0.2974, 0.8317], ["O", 0.9719, 0.9213, 0.6914], ["O", 0.503, 0.3089, 0.9719], ["Nb", 0.192, 0.2724, 0.0846], ["O", 0.2349, 0.6497, 0.3305], ["O", 0.6185, 0.8511, 0.1627], ["Nb", 0.2863, 0.8737, 0.0882], ["O", 0.3418, 0.94, 0.9544], ["O", 0.4662, 0.8943, 0.7773], ["O", 0.7034, 0.4945, 0.917], ["O", 0.3398, 0.3643, 0.6959], ["Nb", 0.8369, 0.24, 0.0965], ["O", 0.1817, 0.5902, 0.8836], ["O", 0.6613, 0.2993, 0.7672], ["Nb", 0.5981, 0.1031, 0.3812], ["O", 0.7893, 0.6332, 0.6344], ["N", 0.1345, 0.2936, 0.2301], ["Nb", 0.5666, 0.8068, 0.4828], ["N", 0.4944, 0.1904, 0.3082], ["O", 0.7772, 0.8189, 0.7797], ["N", 0.8293, 0.0505, 0.1018], ["O", 0.2178, 0.0229, 0.7462], ["O", 0.4263, 0.7297, 0.4906], ["O", 0.2595, 0.438, 0.0904], ["O", 0.9946, 0.7395, 0.2978], ["O", 0.5788, 0.1198, 0.5482], ["Nb", 0.3812, 0.6088, 0.3866], ["O", 0.6519, 0.9166, 0.9484], ["Ta", 0.6653, 0.9878, 0.0889], ["O", 0.1644, 0.3878, 0.4862], ["O", 0.7742, 0.6746, 0.2241], ["O", 0.676, 0.2648, 0.3986], ["O", 0.7691, 0.4044, 0.5496], ["Ta", 0.1537, 0.6907, 0.7656], ["O", 0.8589, 0.5897, 0.4244], ["Nb", 0.7294, 0.5482, 0.5004], ["O", 0.5494, 0.089, 0.0718], ["O", 0.8979, 0.2023, 0.253], ["O", 0.7971, 0.0982, 0.4272], ["O", 0.9158, 0.3751, 0.1529], ["Ta", 0.0139, 0.0074, 0.0862], ["Nb", 0.0016, 0.3388, 0.2875], ["N", 0.8592, 0.2688, 0.9352], ["O", 0.6216, 0.8382, 0.6258], ["Nb", 0.8697, 0.7665, 0.6689], ["Nb", 0.2044, 0.4367, 0.6173], ["O", 0.9941, 0.7022, 0.7374], ["Nb", 0.019, 0.2974, 0.8367], ["O", 0.1178, 0.6155, 0.1091], ["O", 0.5524, 0.944, 0.4091], ["Nb", 0.5006, 0.2409, 0.116], ["O", 0.7862, 0.1914, 0.6372], ["O", 0.9046, 0.4053, 0.7715], ["Ta", 0.2602, 0.5755, 0.0232], ["O", 0.404, 0.4504, 0.3647], ["O", 0.5809, 0.5718, 0.5825], ["N", 0.1495, 0.8421, 0.848], ["O", 0.4034, 0.5574, 0.954], ["O", 0.3435, 0.2201, 0.1152], ["Ta", 0.8421, 0.7439, 0.3669], ["Nb", 0.7757, 0.3731, 0.8499], ["O", 0.4768, 0.1738, 0.7605], ["O", 0.0304, 0.1464, 0.8036], ["Nb", 0.6258, 0.153, 0.6916], ["O", 0.3598, 0.9331, 0.1996], ["Nb", 0.4761, 0.4639, 0.6269], ["Nb", 0.8485, 0.0415, 0.2851], ["O", 0.5132, 0.3492, 0.5327], ["Nb", 0.0931, 0.6298, 0.2591], ["Nb", 0.2982, 0.9052, 0.8013], ["Nb", 0.6191, 0.8664, 0.7937], ["O", 0.6767, 0.0552, 0.2498], ["O", 0.6406, 0.4795, 0.3767], ["N", 0.6762, 0.7179, 0.4119], ["O", 0.812, 0.8894, 0.3087], ["Nb", 0.0564, 0.9806, 0.8029], ["O", 0.882, 0.8048, 0.5135], ["N", 0.093, 0.1392, 0.0584], ["Ta", 0.532, 0.358, 0.3572], ["O", 0.5934, 0.6227, 0.069], ["N", 0.4804, 0.6579, 0.2821], ["O", 0.5064, 0.4596, 0.7926], ["O", 0.3168, 0.7164, 0.0847], ["Nb", 0.5605, 0.5726, 0.918], ["O", 0.031, 0.4993, 0.3124], ["O", 0.0925, 0.3467, 0.9645], ["O", 0.5797, 0.7027, 0.8425], ["O", 0.1291, 0.8983, 0.1026], ["O", 0.6909, 0.2602, 0.1102], ["O", 0.5301, 0.3762, 0.1965], ["O", 0.9721, 0.9608, 0.934], ["O", 0.6658, 0.0261, 0.762], ["O", 0.9964, 0.0059, 0.2497], ["O", 0.1113, 0.3545, 0.722], ["O", 0.2888, 0.2579, 0.9015], ["O", 0.2894, 0.7609, 0.7152], ["O", 0.1493, 0.5825, 0.6442]]}, "run_times": ["r²SCAN and HSE06 on the channel's crystal in our DFT code (8 atoms): 26 s on 16 vCPUs (Intel Xeon).", "melt, quench and vibrations of the glass with PET-MAD, 6 runs (101 atoms): 965 to 2,262 s each on 4 vCPUs (AMD EPYC, Intel Xeon).", "r²SCAN relaxation of the glass in our DFT code, 6 runs (101 atoms): 347 to 803 s each on 16 vCPUs (AMD EPYC, Intel Xeon).", "levels of the glass in our DFT code, once with HSE06 and twice with dielectric-dependent PBE0, 6 runs (101 atoms): 312 to 714 s each on 16 vCPUs (AMD EPYC, Intel Xeon).", "melt and quench of the insulator on the channel with PET-MAD, 10 runs (218 atoms): 472 to 1,158 s each on 16 vCPUs (AMD EPYC, Intel Xeon).", "r²SCAN relaxation of the stack in our DFT code, 10 runs (218 atoms): 178 to 556 s each on 16 vCPUs (AMD EPYC, Intel Xeon)."]}